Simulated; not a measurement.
{"formula": "Ba3As2", "space_group": "I-42d", "property": "electric field gradients and quadrupole couplings", "method": {"name": "r²SCAN+rVV10", "program": "dft", "known_error": "In our tests on 74 crystals, 83 quadrupole couplings of various elements lay typically 10% from the measured ones, and within 25% four times in five, though small ones can be far off."}, "notes": ["The gradients are for atoms at rest. Vzz is the tensor's principal value of largest size. A coupling is the size of eQVzz/h, for the isotope's tabulated quadrupole moment Q (Stone, IAEA, INDC(NDS)-0833, 2021). A site's number counts its element's sites in the structure's order."], "caution": "The crystal's structure or ground state is in some doubt; see the notes after the results.", "structure": {"cell": {"a": 9.971, "c": 29.869}, "sites": [["Ba", "16e", 0.0645, 0.1852, 0.0655], ["Ba", "16e", 0.0701, 0.1879, 0.3912], ["Ba", "16e", 0.0846, 0.1614, 0.7321], ["As", "8c", 0, 0, 0.1652], ["As", "8d", 0.3787, 0.25, 0.125], ["As", "16e", 0.139, 0.2407, 0.2885]], "relaxed_in": "r²SCAN+rVV10", "starting_structure": "a guess, made by putting other elements into another crystal's structure, and relaxing or resizing it with learned potentials"}, "values": {"sites": {"Ba1": {"Vzz_1e21_V_per_m2": -5.19, "asymmetry": 0.6, "isotope": "137Ba", "quadrupole_coupling_size_MHz": 29.6, "highest_NQR_line_MHz": 15.7}, "Ba2": {"Vzz_1e21_V_per_m2": 11.5, "asymmetry": 0.39, "isotope": "137Ba", "quadrupole_coupling_size_MHz": 65.7, "highest_NQR_line_MHz": 33.6}, "Ba3": {"Vzz_1e21_V_per_m2": 15.1, "asymmetry": 0.74, "isotope": "137Ba", "quadrupole_coupling_size_MHz": 86.2, "highest_NQR_line_MHz": 46.9}, "As1": {"Vzz_1e21_V_per_m2": 4.62, "asymmetry": 0.22, "Vzz_axis": "along c", "isotope": "75As", "quadrupole_coupling_size_MHz": 34.8, "highest_NQR_line_MHz": 17.5}, "As2": {"Vzz_1e21_V_per_m2": -4.69, "asymmetry": 0.74, "Vzz_axis": "at 41° to its shortest bond (to Ba)", "isotope": "75As", "quadrupole_coupling_size_MHz": 35.3, "highest_NQR_line_MHz": 19.2}, "As3": {"Vzz_1e21_V_per_m2": 5.6, "asymmetry": 0.65, "Vzz_axis": "at 74° to its shortest bond (to Ba)", "isotope": "75As", "quadrupole_coupling_size_MHz": 42.1, "highest_NQR_line_MHz": 22.5}}}, "ground_state": {"method": "r²SCAN+rVV10", "program": "dft", "energy_above_hull_meV_per_atom": 0, "magnetic_order": "none"}, "notes_on_the_results": {"notes": ["By Löwdin's projections, As1's p orbital along the axis of Vzz holds 1.31 electrons, and the two across it 1.35 each on average; As2's p orbital along the axis of Vzz holds 1.36 electrons, and the two across it 1.34 each on average; As3's p orbital along the axis of Vzz holds 1.32 electrons, and the two across it 1.34 each on average. These counts move charge from anions to cations, so they compare only between sites with like neighbours, and to about 0.03 electron. In our tests an imbalance of under 0.2 electron followed the gradient poorly.", "The remaining notes are on the crystal's structure and ground state.", "An estimate puts this formula's other structure higher. It rests on a stored DFT result in the DFT code's r²SCAN, shifted by a fit to the scale of the DFT code's r²SCAN+rVV10. Only the shift depends on a structure that a learned potential relaxed.", "In r²SCAN+rVV10, a gap as narrow as this crystal's is often half the real one, or less."]}, "run_times": {"this_property": ["r²SCAN+rVV10 single point with electric field gradients (40 atoms, 32 k-points): 92 s on 16 vCPUs (Intel Xeon).", "r²SCAN+rVV10 single point (40 atoms, 32 k-points): 88 s on 16 vCPUs (AMD EPYC).", "Together these used 48 vCPU-minutes."]}}